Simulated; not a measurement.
{"what": "Decomposition of Zr(N(CH3)2)4 in the gas", "formula": "ZrC8H24N4", "about": "The first step by which one uncharged molecule falls into two, in the gas, which competes with atomic layer deposition. Routes of several steps, chains of radicals, reactions between molecules and those on surfaces weren't searched, and any of them can be far faster. The molecule is a precursor, a co-reactant or a possible by-product of a cycle that deposits a conductor, and may never have been made. Formulas show which atoms are joined, and no multiple bonds.", "method": {"program": "The DFT code, in Gaussian basis sets, with all electrons and scalar relativity (X2C), but for the values that are marked as in plane waves.", "search": "The learned potential OrbMol-v2 searched each species' shapes, conformers and spins. It also ranked the breaking of every bond outside a ring, and the usual eliminations, in which an atom or group moves through a ring of up to six to another that then leaves. It sought the saddles of up to six with low products. DFT followed the loss of each ligand from a metal, and what the potential found likeliest of the rest. Retro-ene steps, those that break two bonds of a ring, and most within one alkyl group weren't searched.", "structures": "The lowest few forms of each low spin, and the saddles, were relaxed in PBE0-D3(BJ), which also gave the harmonic vibrations. That used x2c-TZVPPall on C and H, and the energies' basis on other atoms.", "energies": "Single points on those structures, each with a search for lower electronic states, in x2c-TZVPPall (quadruple zeta from K on) with added diffuse functions, and with no counterpoise correction. Open shells are unrestricted, and so is a singlet where that lowers it. Each species has the spin that is lowest in ωB97M-V, which is the main method, and a saddle has the molecule's. ωB97M(2) is a double hybrid, which can fail badly for a partly filled d shell.", "plane_waves": "Four functionals that are used on metals' surfaces are shown for comparison, and enter no rate. They are PAW single points on the same structures and spins, with 10 Å or more between periodic images, and cutoffs centred on 510 or 570 eV. RPBE has no dispersion, and optB88-vdW is close kin to rev-vdW-DF2, so their agreement shows little.", "thermal_terms": "An ideal gas of rigid rotors with unscaled harmonic vibrations, in one conformer. The entropy of modes under about 100 cm⁻¹ is damped by Grimme's formula. All the methods share these terms, and the spin–orbit shift.", "charges_and_bond_orders": "Intrinsic charges come from the DFT code's own form of intrinsic atomic orbitals, and bond orders are Wiberg–Mayer indices in similar orbitals.", "rates": "A channel with a saddle has transition-state theory's rate, with no tunnelling. One without is a rough ceiling, as no path was calculated: the equilibrium constant, times the rate at which its products would rejoin at every collision of hard spheres 5 Å across. That ceiling and kT/h cap every channel. A barrier to rejoining, a change of spin or the need to line up can make the real rate lower by powers of ten. Each is then slowed to 100 Pa of N2 by Lindemann and Hinshelwood's formula, with strong collisions and harmonic states. They're forward rates alone, and an error of 10 kJ/mol changes one 8-fold at 300 °C. The shared entropies' error can be tenfold too, and isn't in the spread."}, "check_against_measurements": "A check on 9 measured activation energies (of β-hydride elimination from alkyls of B, Al and Ga, and of the decay of SiH4, Si2H6 and GeH4) missed its marks, as only 5 gave a saddle in PBE0. With ωB97M-V added for such saddles, 9 of the same cases give one, and ωB97M-V is off by a mean of 10 kJ/mol (6.3%), and most on Si2H6, whose saddle lies under its products. Its changes between like molecules are 83% off, and too few are clear for a verdict. On 36 measured main-group bond enthalpies (nearly all to H, halogens or alkyls, and none of them to Ga or In), ωB97M-V is off by a mean of 10 kJ/mol (3.1%), and passes the marks that were set beforehand. On 30 measured transition metals' bond enthalpies (nearly all to F, Cl or methyl, and none of them to Zr or Hf), ωB97M-V is off by a mean of 18 kJ/mol (4.8%), and passes the marks that were set beforehand. Those had too few cases like this molecule's fastest channel to check it. Against 5 measured rates of silanes' and aluminium alkyls' eliminations at high pressure, the rates were off by a mean factor of 18.1 in ωB97M-V, 19.8 in PBE0-D3(BJ) and 86.0 in r²SCAN-D4. As free-energy barriers, in ωB97M-V, 8 differences between them of over 0.2 eV (0.68 on average) were 29% off, and 100% had the right sign. So ωB97M-V missed our pass mark (tenfold, with differences under 50% off and 85% right in sign). No transition metal's rate was checked, nor the slowing at low pressure.", "searched": {"starts_of_the_molecule": 36, "channels_ranked_by_the_learned_potential": 6, "saddles_sought": 2, "saddles_that_it_found": 2}, "channels": [{"reaction": "Zr(N(CH3)2)4 → Zr(CH3NCH2)(N(CH3)2)2 + HN(CH3)2", "how": "H moves from C to N through a ring of 5 atoms, and the bond between that N and Zr breaks", "products_less_the_molecule": {"enthalpy_at_298_K_kJ_per_mol": {"ωB97M-V": 227.6, "PBE0-D3(BJ)": 226.1, "r²SCAN-D4": 230.4, "ωB97M(2)": 230.6}, "agreement": "They agree on its sign, and span 4 kJ/mol, or 2% of ωB97M-V's.", "the_same_in_plane_waves": {"rev-vdW-DF2": 224.0, "r²SCAN+rVV10": 231.6, "optB88-vdW": 233.5, "RPBE": 179.4}, "PBE0-D3(BJ)_entropy_at_298_K_and_1_bar_J_per_mol_K": 156}, "saddle": {"notes": "It's the lowest of 32 tries with the learned potential, refined in PBE0-D3(BJ). Only the potential's own saddle, which lies close by, was followed downhill to both sides. In ωB97M-V's enthalpy it lies below the separate products.", "over_the_molecule": {"enthalpy_at_298_K_kJ_per_mol": {"ωB97M-V": 149.2, "PBE0-D3(BJ)": 135.0, "r²SCAN-D4": 138.4, "ωB97M(2)": 149.2}, "agreement": "They agree on its sign, and span 14 kJ/mol, or 10% of ωB97M-V's.", "the_same_in_plane_waves": {"rev-vdW-DF2": 130.3, "r²SCAN+rVV10": 135.2, "optB88-vdW": 138.3, "RPBE": 136.9}, "PBE0-D3(BJ)_entropy_at_298_K_and_1_bar_J_per_mol_K": -23}, "in_PBE0-D3(BJ)": {"imaginary_wavenumber_cm⁻¹": 1406, "breaking": [{"bond": "C–H", "length_Å": 1.487, "PBE0_order": 0.39}, {"bond": "Zr–N", "length_Å": 2.251, "PBE0_order": 0.48}], "forming": [{"bond": "N–H", "length_Å": 1.312, "PBE0_order": 0.41}], "atoms_Å": "Zr 0.000 0.000 0.000; C 0.476 1.257 2.911; H -0.400 0.659 3.164; H 1.303 0.941 3.563; H 0.256 2.306 3.157; N 0.803 1.093 1.521; C 1.961 1.852 1.120; H 2.860 1.567 1.685; H 1.818 2.935 1.249; H 2.194 1.686 0.058; C -1.410 0.509 -2.615; H -2.363 1.049 -2.714; H -0.947 0.475 -3.613; H -1.656 -0.521 -2.333; N -0.542 1.118 -1.639; C -0.235 2.485 -1.963; H 0.408 2.933 -1.200; H 0.286 2.570 -2.928; H -1.142 3.104 -2.031; C 1.760 -1.730 -2.070; H 2.346 -0.989 -2.629; H 0.771 -1.780 -2.537; H 2.240 -2.709 -2.209; N 1.633 -1.396 -0.674; C 2.862 -1.509 0.069; H 2.670 -1.369 1.136; H 3.607 -0.759 -0.231; H 3.323 -2.498 -0.062; C -0.776 -2.178 0.428; H 0.586 -1.971 -0.132; H -0.559 -2.782 1.321; H -1.211 -2.830 -0.346; N -1.576 -1.001 0.692; C -2.954 -1.151 1.040; H -3.427 -0.172 1.147; H -3.075 -1.690 1.990; H -3.509 -1.714 0.276"}}, "ceiling_on_the_forward_rate_at_300_°C": {"log10_per_s_in_100_Pa_of_N2": {"ωB97M-V": -2.4, "PBE0-D3(BJ)": -2.3, "r²SCAN-D4": -2.7, "ωB97M(2)": -2.7}, "in_ωB97M-V": {"at_high_pressure": {"log10_per_s": -2.4, "Arrhenius_energy_kJ_per_mol": 230, "log10_of_the_prefactor_per_s": 18.6}, "log10_of_the_share_of_10_Pa_of_this_reactant_that_this_step_alone_would_split_at_equilibrium": -4.1}}}, {"reaction": "Zr(N(CH3)2)4 → ZrH(N(CH3)2)3 + CH3NCH2", "how": "H moves from C to Zr through a ring of 4 atoms, and the bond between that Zr and N breaks", "products_less_the_molecule": {"enthalpy_at_298_K_kJ_per_mol": {"ωB97M-V": 184.4, "PBE0-D3(BJ)": 198.3, "r²SCAN-D4": 191.7, "ωB97M(2)": 187.3}, "agreement": "They agree on its sign, and span 14 kJ/mol, or 8% of ωB97M-V's.", "the_same_in_plane_waves": {"rev-vdW-DF2": 180.7, "r²SCAN+rVV10": 193.1, "optB88-vdW": 182.8, "RPBE": 146.9}, "PBE0-D3(BJ)_entropy_at_298_K_and_1_bar_J_per_mol_K": 150}, "saddle": {"notes": "It's the lowest of 40 tries with the learned potential, refined in PBE0-D3(BJ). It was followed downhill to both sides in PBE0-D3(BJ). In ωB97M-V's enthalpy it lies below the separate products.", "over_the_molecule": {"enthalpy_at_298_K_kJ_per_mol": {"ωB97M-V": 161.4, "PBE0-D3(BJ)": 176.8, "r²SCAN-D4": 169.5, "ωB97M(2)": 165.4}, "agreement": "They agree on its sign, and span 15 kJ/mol, or 10% of ωB97M-V's.", "the_same_in_plane_waves": {"rev-vdW-DF2": 160.4, "r²SCAN+rVV10": 165.7, "optB88-vdW": 157.5, "RPBE": 177.8}, "PBE0-D3(BJ)_entropy_at_298_K_and_1_bar_J_per_mol_K": -25}, "in_PBE0-D3(BJ)": {"imaginary_wavenumber_cm⁻¹": 149, "breaking": [{"bond": "C–H", "length_Å": 2.331, "PBE0_order": 0.09}, {"bond": "Zr–N", "length_Å": 2.444, "PBE0_order": 0.29}], "forming": [{"bond": "Zr–H", "length_Å": 1.94, "PBE0_order": 0.66}], "atoms_Å": "Zr 0.000 0.000 0.000; C 1.563 0.710 2.608; H 1.639 -0.379 2.598; H 2.584 1.120 2.612; H 1.101 0.992 3.568; N 0.797 1.188 1.487; C 0.706 2.628 1.488; H 1.699 3.100 1.451; H 0.208 3.003 2.395; H 0.134 2.979 0.626; C -1.211 1.826 -2.431; H -1.210 2.926 -2.387; H -1.064 1.552 -3.487; H -2.191 1.471 -2.117; N -0.198 1.260 -1.590; C 1.132 1.689 -1.956; H 1.891 1.241 -1.296; H 1.398 1.393 -2.981; H 1.255 2.780 -1.877; C 1.087 -1.933 -2.185; H 2.084 -1.819 -2.638; H 0.392 -1.302 -2.744; H 0.785 -2.980 -2.340; N 1.088 -1.576 -0.789; C 2.028 -2.366 -0.041; H 2.028 -2.083 1.016; H 3.057 -2.244 -0.412; H 1.798 -3.442 -0.091; C -0.942 -2.971 1.427; H -0.212 -3.551 1.994; H -1.950 -3.318 1.674; H -0.745 -3.147 0.367; N -0.760 -1.566 1.715; C -1.793 -0.880 2.005; H -1.935 0.026 -0.138; H -1.680 0.172 2.253; H -2.791 -1.317 2.084"}}, "forward_rate_at_300_°C": {"log10_per_s_in_100_Pa_of_N2": {"ωB97M-V": -2.7, "PBE0-D3(BJ)": -4.1, "r²SCAN-D4": -3.4, "ωB97M(2)": -3.1}, "in_ωB97M-V": {"at_high_pressure": {"log10_per_s": -2.7, "Arrhenius_energy_kJ_per_mol": 171, "log10_of_the_prefactor_per_s": 12.9}, "log10_of_the_share_of_10_Pa_of_this_reactant_that_this_step_alone_would_split_at_equilibrium": -2.3}}}, {"reaction": "Zr(N(CH3)2)4 → Zr(N(CH3)2)3(CH3N) + CH3", "how": "a covalent bond breaks", "products_less_the_molecule": {"enthalpy_at_298_K_kJ_per_mol": {"ωB97M-V": 346.8, "PBE0-D3(BJ)": 334.6, "r²SCAN-D4": 302.6, "ωB97M(2)": 352.5}, "agreement": "They agree on its sign, and span 50 kJ/mol, or 14% of ωB97M-V's.", "the_same_in_plane_waves": {"rev-vdW-DF2": 323.5, "r²SCAN+rVV10": 305.4, "optB88-vdW": 317.3, "RPBE": 280.3}, "PBE0-D3(BJ)_entropy_at_298_K_and_1_bar_J_per_mol_K": 172}, "ceiling_on_the_forward_rate_at_300_°C": {"log10_per_s_in_100_Pa_of_N2": {"ωB97M-V": -12.5, "PBE0-D3(BJ)": -11.4, "r²SCAN-D4": -8.4, "ωB97M(2)": -13.0}, "in_ωB97M-V": {"at_high_pressure": {"log10_per_s": -12.5, "Arrhenius_energy_kJ_per_mol": 348, "log10_of_the_prefactor_per_s": 19.2}, "log10_of_the_share_of_10_Pa_of_this_reactant_that_this_step_alone_would_split_at_equilibrium": -9.2}}}, {"reaction": "Zr(N(CH3)2)4 → Zr(N(CH3)2)3 + N(CH3)2", "how": "a ligand leaves the metal", "products_less_the_molecule": {"enthalpy_at_298_K_kJ_per_mol": {"ωB97M-V": 367.7, "PBE0-D3(BJ)": 350.6, "r²SCAN-D4": 339.1, "ωB97M(2)": 370.2}, "agreement": "They agree on its sign, and span 31 kJ/mol, or 8% of ωB97M-V's.", "the_same_in_plane_waves": {"rev-vdW-DF2": 351.5, "r²SCAN+rVV10": 339.4, "optB88-vdW": 355.1, "RPBE": 303.4}, "PBE0-D3(BJ)_entropy_at_298_K_and_1_bar_J_per_mol_K": 169}, "ceiling_on_the_forward_rate_at_300_°C": {"log10_per_s_in_100_Pa_of_N2": {"ωB97M-V": -14.6, "PBE0-D3(BJ)": -13.1, "r²SCAN-D4": -12.0, "ωB97M(2)": -14.9}, "in_ωB97M-V": {"at_high_pressure": {"log10_per_s": -14.6, "Arrhenius_energy_kJ_per_mol": 368, "log10_of_the_prefactor_per_s": 18.9}, "log10_of_the_share_of_10_Pa_of_this_reactant_that_this_step_alone_would_split_at_equilibrium": -10.2}}}], "these_channels_together": {"conditions": "10 Pa of the vapour in 100 Pa of N2. In ωB97M-V at 300 °C the fastest is Zr(N(CH3)2)4 → Zr(CH3NCH2)(N(CH3)2)2 + HN(CH3)2, which has only a ceiling. It's for single molecules, with no oligomer counted.", "fastest_of_them_at_300_°C": "the same in every method", "log10_of_the_ceiling_on_the_forward_rate_per_s": {"100 °C": {"ωB97M-V": -10.9, "PBE0-D3(BJ)": -12.9, "r²SCAN-D4": -12.1, "ωB97M(2)": -11.5}, "200 °C": {"ωB97M-V": -5.9, "PBE0-D3(BJ)": -6.7, "r²SCAN-D4": -6.7, "ωB97M(2)": -6.3}, "300 °C": {"ωB97M-V": -2.2, "PBE0-D3(BJ)": -2.3, "r²SCAN-D4": -2.6, "ωB97M(2)": -2.5}, "400 °C": {"ωB97M-V": 0.6, "PBE0-D3(BJ)": 0.8, "r²SCAN-D4": 0.5, "ωB97M(2)": 0.5}}, "spread_across_methods_in_powers_of_ten": {"100 °C": 2.0, "200 °C": 0.8, "300 °C": 0.4, "400 °C": 0.3}, "°C_at_which_the_ceiling_on_the_forward_rate_reaches_0.01_per_s": {"ωB97M-V": 305, "PBE0-D3(BJ)": 310, "r²SCAN-D4": 315, "ωB97M(2)": 315}, "°C_at_which_Zr(N(CH3)2)4 → Zr(CH3NCH2)(N(CH3)2)2 + HN(CH3)2_alone_would_split_1%_of_10_Pa_of_its_reactant_at_equilibrium": {"ωB97M-V": 440, "PBE0-D3(BJ)": 435, "r²SCAN-D4": 450, "ωB97M(2)": 450}}, "species": [{"species": "Zr(N(CH3)2)4", "spin_in_ωB97M-V": "singlet", "in_PBE0-D3(BJ)": {"ligands": [{"ligand": "N(CH3)2", "count": 4, "distances_Å": {"Zr–N": [2.051]}, "summed_bond_order": 0.94, "intrinsic_charge_e": -0.35}], "centre's_charge_e": {"intrinsic": 1.39, "Bader": 2.39}, "dipole_moment_D": 0.02, "highest_filled_level_eV": -5.73, "orbital_gap_eV": 5.42, "zero_point_energy_kJ_per_mol": 850.6, "entropy_at_298_K_J_per_mol_K": 636, "atoms_Å": "Zr 0.000 0.000 0.000; C 0.606 1.051 2.934; H -0.090 0.247 3.183; H 1.540 0.871 3.486; H 0.180 1.990 3.321; N 0.827 1.108 1.514; C 1.734 2.164 1.138; H 2.732 2.026 1.579; H 1.371 3.154 1.454; H 1.862 2.201 0.050; C -0.494 1.160 -2.908; H -1.453 1.113 -3.446; H 0.050 2.033 -3.299; H 0.080 0.270 -3.173; N -0.684 1.239 -1.485; C -1.429 2.408 -1.092; H -1.534 2.458 -0.002; H -0.938 3.339 -1.412; H -2.444 2.412 -1.518; C 0.964 -2.324 -1.628; H 1.410 -2.263 -2.633; H -0.124 -2.286 -1.754; H 1.206 -3.319 -1.224; N 1.422 -1.262 -0.768; C 2.842 -1.303 -0.548; H 3.152 -0.492 0.114; H 3.404 -1.202 -1.489; H 3.159 -2.250 -0.085; C -1.266 -2.249 1.542; H -0.183 -2.378 1.648; H -1.687 -2.177 2.556; H -1.659 -3.172 1.091; N -1.572 -1.085 0.748; C -2.986 -0.905 0.558; H -3.183 -0.022 -0.054; H -3.513 -0.775 1.514; H -3.445 -1.767 0.052"}}, {"species": "Zr(N(CH3)2)3", "spin_in_ωB97M-V": "doublet", "spins_relaxed_in_DFT": ["doublet"], "in_PBE0-D3(BJ)": {"ligands": [{"ligand": "N(CH3)2", "count": 3, "distances_Å": {"Zr–N": [2.039]}, "summed_bond_order": 1.01, "intrinsic_charge_e": -0.32}], "centre's_charge_e": {"intrinsic": 0.97, "Bader": 1.82}, "atoms_Å": "Zr 0.000 0.000 0.000; C 1.548 2.678 -0.649; H 2.143 1.995 -1.259; H 1.167 3.462 -1.320; H 2.225 3.165 0.069; N 0.476 1.982 0.012; C -0.355 2.876 0.780; H -0.843 3.633 0.149; H 0.224 3.408 1.547; H -1.143 2.327 1.307; C 1.098 -2.691 -1.247; H 1.411 -2.789 -2.296; H 0.039 -2.955 -1.202; H 1.656 -3.442 -0.669; N 1.321 -1.358 -0.754; C 2.707 -0.971 -0.854; H 2.868 0.031 -0.440; H 3.059 -0.960 -1.896; H 3.360 -1.652 -0.291; C -3.086 0.182 0.663; H -2.904 1.238 0.453; H -3.877 -0.153 -0.023; H -3.488 0.106 1.685; N -1.885 -0.592 0.501; C -2.113 -1.998 0.728; H -1.181 -2.568 0.644; H -2.828 -2.424 0.009; H -2.505 -2.187 1.737"}}, {"species": "N(CH3)2", "spin_in_ωB97M-V": "doublet", "in_PBE0-D3(BJ)": {"bond_lengths_Å": {"C–H": [1.09, 1.1], "C–N": [1.43]}, "atoms_Å": "C 0.000 0.000 0.000; H 0.303 0.885 -0.580; H 0.842 -0.690 0.051; H -0.813 -0.475 -0.570; N -0.434 0.366 1.310; C -1.540 1.269 1.267; H -2.394 0.826 0.733; H -1.858 1.538 2.274; H -1.280 2.189 0.720"}}, {"species": "Zr(N(CH3)2)3(CH3N)", "spin_in_ωB97M-V": "doublet", "spins_relaxed_in_DFT": ["doublet"], "in_PBE0-D3(BJ)": {"ligands": [{"ligand": "CH3N", "count": 1, "distances_Å": {"Zr–N": [2.002]}, "summed_bond_order": 1.11, "intrinsic_charge_e": -0.34}, {"ligand": "N(CH3)2", "count": 2, "distances_Å": {"Zr–N": [2.069]}, "summed_bond_order": 0.9, "intrinsic_charge_e": -0.32}, {"ligand": "N(CH3)2", "count": 1, "distances_Å": {"Zr–N": [2.042]}, "summed_bond_order": 0.96, "intrinsic_charge_e": -0.33}], "centre's_charge_e": {"intrinsic": 1.34, "Bader": 2.38}, "atoms_Å": "Zr 0.000 0.000 0.000; C -2.594 0.298 2.148; H -2.735 1.381 2.300; H -2.269 -0.095 3.123; H -3.582 -0.118 1.908; N -1.641 0.112 1.140; C 1.032 -2.932 -0.006; H 0.674 -3.731 0.659; H 0.371 -2.906 -0.876; H 2.034 -3.226 -0.353; N 1.049 -1.656 0.661; C 1.930 -1.659 1.798; H 2.966 -1.900 1.515; H 1.945 -0.683 2.290; H 1.620 -2.401 2.549; C 1.487 2.671 -0.799; H 1.071 3.678 -0.644; H 2.582 2.776 -0.823; H 1.163 2.331 -1.785; N 1.057 1.756 0.224; C 1.459 2.185 1.539; H 2.553 2.227 1.649; H 1.069 3.186 1.777; H 1.075 1.506 2.308; C -1.777 -0.392 -2.658; H -2.613 -0.274 -1.968; H -1.872 0.376 -3.440; H -1.882 -1.369 -3.154; N -0.532 -0.283 -1.951; C 0.619 -0.441 -2.804; H 1.552 -0.370 -2.225; H 0.635 -1.420 -3.307; H 0.671 0.332 -3.584"}}, {"species": "CH3", "spin_in_ωB97M-V": "doublet", "in_PBE0-D3(BJ)": {"bond_lengths_Å": {"C–H": [1.08]}, "atoms_Å": "C 0.000 0.000 0.000; H 0.208 0.568 0.894; H -0.318 -1.029 0.076; H 0.110 0.460 -0.970"}}, {"species": "ZrH(N(CH3)2)3", "spin_in_ωB97M-V": "singlet", "in_PBE0-D3(BJ)": {"ligands": [{"ligand": "N(CH3)2", "count": 3, "distances_Å": {"Zr–N": [2.028]}, "summed_bond_order": 1.02, "intrinsic_charge_e": -0.29}, {"ligand": "H", "count": 1, "distances_Å": {"Zr–H": [1.895]}, "summed_bond_order": 0.79, "intrinsic_charge_e": -0.39}], "centre's_charge_e": {"intrinsic": 1.26, "Bader": 2.29}, "atoms_Å": "Zr 0.000 0.000 0.000; C 1.012 -2.960 -0.698; H 1.980 -2.580 -0.366; H 1.124 -3.313 -1.733; H 0.770 -3.837 -0.081; N 0.005 -1.941 -0.588; C -1.301 -2.390 -1.010; H -2.038 -1.578 -0.937; H -1.672 -3.222 -0.394; H -1.304 -2.721 -2.057; C 2.859 0.342 -0.363; H 3.350 1.255 -0.724; H 3.637 -0.321 0.042; H 2.437 -0.155 -1.248; N 1.830 0.629 0.608; C 2.328 1.312 1.770; H 1.520 1.506 2.478; H 2.787 2.277 1.510; H 3.092 0.720 2.292; C -1.439 1.775 1.786; H -0.652 2.340 1.266; H -2.387 2.281 1.559; H -1.254 1.876 2.865; N -1.449 0.395 1.363; C -2.488 -0.377 1.987; H -2.461 -1.411 1.640; H -3.485 0.029 1.765; H -2.380 -0.391 3.081; H -0.429 1.024 -1.535"}}, {"species": "CH3NCH2", "spin_in_ωB97M-V": "singlet", "in_PBE0-D3(BJ)": {"bond_lengths_Å": {"C–H": [1.09, 1.1], "C–N": [1.26, 1.44]}, "atoms_Å": "C 0.000 0.000 0.000; H 0.490 0.944 -0.275; H -1.029 0.052 0.350; N 0.572 -1.117 -0.072; C 1.933 -1.149 -0.540; H 2.561 -1.608 0.227; H 1.991 -1.792 -1.421; H 2.336 -0.158 -0.790"}}, {"species": "Zr(CH3NCH2)(N(CH3)2)2", "spin_in_ωB97M-V": "singlet", "spins_relaxed_in_DFT": ["singlet", "triplet"], "in_PBE0-D3(BJ)": {"ligands": [{"ligand": "CH3NCH2", "count": 1, "distances_Å": {"Zr–C": [2.179], "Zr–N": [1.99]}, "summed_bond_order": 1.85, "intrinsic_charge_e": -0.64}, {"ligand": "N(CH3)2", "count": 1, "distances_Å": {"Zr–N": [2.045]}, "summed_bond_order": 0.98, "intrinsic_charge_e": -0.32}, {"ligand": "N(CH3)2", "count": 1, "distances_Å": {"Zr–N": [2.06]}, "summed_bond_order": 0.91, "intrinsic_charge_e": -0.36}], "centre's_charge_e": {"intrinsic": 1.33, "Bader": 2.23}, "atoms_Å": "Zr 0.000 0.000 0.000; C -1.378 -0.455 -1.625; H -1.100 -0.465 -2.682; H -2.247 -1.102 -1.443; N -1.491 0.855 -1.004; C -2.782 1.467 -0.899; H -2.752 2.323 -0.219; H -3.544 0.763 -0.526; H -3.136 1.831 -1.871; C 2.206 1.294 -1.830; H 2.763 0.738 -2.598; H 1.303 1.694 -2.295; H 2.835 2.142 -1.523; N 1.863 0.450 -0.713; C 3.024 -0.116 -0.075; H 3.618 -0.726 -0.770; H 3.692 0.655 0.337; H 2.738 -0.772 0.758; C 0.470 -1.419 2.853; H 0.379 -2.504 3.004; H 1.521 -1.202 2.645; H 0.221 -0.940 3.812; N -0.376 -0.954 1.787; C -1.773 -1.216 2.053; H -2.402 -0.867 1.225; H -1.972 -2.289 2.176; H -2.121 -0.709 2.964"}}, {"species": "HN(CH3)2", "spin_in_ωB97M-V": "singlet", "in_PBE0-D3(BJ)": {"bond_lengths_Å": {"C–H": [1.09, 1.1], "C–N": [1.45], "N–H": [1.01]}, "atoms_Å": "C 0.000 0.000 0.000; H -0.868 -0.658 0.091; H -0.229 0.743 -0.765; H 0.844 -0.614 -0.354; N 0.241 0.653 1.266; H 0.952 1.363 1.157; C 0.626 -0.271 2.308; H 1.496 -0.897 2.051; H -0.209 -0.944 2.522; H 0.853 0.274 3.225"}}], "relaxed_again_in_plane_waves": {"method": "From the same search, relaxed in rev-vdW-DF2 with the spin held, and with vibrations by finite differences. Its entropy is harmonic, at 1 bar, with softer modes raised to 50 cm⁻¹.", "species": [{"species": "Zr(N(CH3)2)4", "in_rev-vdW-DF2": {"spin": "singlet", "entropy_at_298_K_J_per_mol_K": 661, "wavenumbers_cm⁻¹_(imaginary_as_negative)": "-14 -13 28 44 56 62 63 64 70 132 132 147 168 179 193 194 195 244 246 246 250 257 276 276 286 287 297 308 308 506 525 525 526 936 936 937 956 1048 1049 1049 1050 1064 1064 1065 1068 1113 1114 1114 1115 1150 1150 1151 1154 1235 1235 1235 1238 1390 1390 1391 1393 1411 1411 1413 1413 1416 1416 1417 1417 1426 1428 1428 1429 1446 1446 1446 1448 1463 1463 1465 1465 2840 2840 2841 2841 2844 2844 2845 2851 2866 2866 2868 2868 2877 2877 2878 2878 2941 2943 2947 2948 2988 2989 2989 2990"}}]}, "run_times": ["search over shapes, conformers and spins, with the learned potential OrbMol-v2, 5 runs (27 to 37 atoms): 129 to 442 s each on 16 vCPUs (AMD EPYC, Intel Xeon).", "rev-vdW-DF2 relaxations and vibrations in plane waves, in the DFT code (37 atoms): 2,915 s on 16 vCPUs (AMD EPYC).", "single points in four functionals in plane waves, in the DFT code, 8 runs (27 to 37 atoms): 105 to 674 s each on 16 vCPUs (AMD EPYC, Intel Xeon).", "PBE0-D3(BJ) relaxations and vibrations, in the DFT code, 5 runs (27 to 37 atoms): 213 to 2,647 s each on 16 vCPUs (AMD EPYC, Intel Xeon).", "single points in four functionals, with PBE0's charges and bond orders, in the DFT code, 7 runs (27 to 37 atoms): 118 to 1,944 s each on 16 vCPUs (AMD EPYC, Intel Xeon).", "survey of the ways to fall apart, with the learned potential OrbMol-v2 (37 atoms): 105 s on 16 vCPUs (AMD EPYC).", "PBE0 single points without and with spin–orbit coupling, in the DFT code, 4 runs (33 to 37 atoms): 23 to 205 s each on 16 vCPUs (AMD EPYC, Intel Xeon).", "CCSD(T), not tried on CPUs once it had given no value on a GPU, 7 runs: 1 to 4 s each on 4 vCPUs (AMD EPYC, Intel Xeon).", "PBE0 single points without and with spin–orbit coupling, in the DFT code, 3 runs (27 to 29 atoms): 42 to 139 s each on 8 vCPUs (AMD EPYC, Intel Xeon).", "search over shapes, conformers and spins, with the learned potential OrbMol-v2, 4 runs (4 to 10 atoms): 13 to 23 s each on 4 vCPUs (AMD EPYC, Intel Xeon).", "PBE0-D3(BJ) relaxations and vibrations, in the DFT code, 4 runs (4 to 10 atoms): 8 to 37 s each on 4 vCPUs (AMD EPYC).", "single points in four functionals, with PBE0's charges and bond orders, in the DFT code, 4 runs (4 to 10 atoms): 8 to 22 s each on 4 vCPUs (AMD EPYC).", "PBE0 single points without and with spin–orbit coupling, in the DFT code, 4 runs (4 to 10 atoms): 3 to 10 s each on 4 vCPUs (AMD EPYC).", "CCSD(T) in a triple-zeta basis, and MP2 in a quadruple-zeta one, in the DFT code, 3 runs (8 to 10 atoms): 8 to 25 s each on 8 vCPUs (AMD EPYC).", "single points in four functionals in plane waves, in the DFT code, 4 runs (4 to 10 atoms): 61 to 91 s each on 8 vCPUs (AMD EPYC).", "CCSD(T) in a triple-zeta basis, and MP2 in a quadruple-zeta one, in the DFT code (4 atoms): 4 s on 4 vCPUs (AMD EPYC).", "search for a saddle point, with the learned potential OrbMol-v2, 2 runs (37 atoms): 1,138 to 1,251 s each on 16 vCPUs (AMD EPYC).", "PBE0-D3(BJ) saddle search and vibrations, in the DFT code, 2 runs (37 atoms): 343 to 5,737 s each on 16 vCPUs (AMD EPYC, Intel Xeon)."]}